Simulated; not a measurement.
{"formula": "Ca3In2Ge4", "space_group": "C2/m", "property": "electric field gradients and quadrupole couplings", "method": {"name": "r²SCAN", "program": "dft", "known_error": "In our tests on 74 crystals, 83 quadrupole couplings of various elements lay typically 10% from the measured ones, and within 25% four times in five, though small ones can be far off."}, "notes": ["The gradients are for atoms at rest. Vzz is the tensor's principal value of largest size. A coupling is the size of eQVzz/h, for the isotope's tabulated quadrupole moment Q (Stone, IAEA, INDC(NDS)-0833, 2021). A site's number counts its element's sites in the structure's order.", "Spin–orbit coupling is left out, which can move the gradients at and beside In. In our tests it moved some heavy elements' by next to nothing, and Bi's in Bi₂Se₃ by over half."], "caution": "Some of these results are doubtful; see the notes after them.", "structure": {"cell": {"a": 12.534, "b": 4.171, "c": 9.086, "beta": 112.75}, "sites": [["Ca", "2a", 0, 0, 0], ["Ca", "4i", 0.3926, 0, 0.3097], ["In", "4i", 0.3009, 0, 0.6609], ["Ge", "4i", 0.0834, 0, 0.3896], ["Ge", "4i", 0.2959, 0, 0.9608]], "relaxed_in": "r²SCAN", "starting_structure": "a guess, made by putting other elements into a known structure and scaling its cell"}, "values": {"sites": {"Ca1": {"Vzz_1e21_V_per_m2": 0.65, "asymmetry": 0.59, "isotope": "43Ca", "quadrupole_coupling_size_MHz": 0.645, "highest_NQR_line_MHz": 0.133}, "Ca2": {"Vzz_1e21_V_per_m2": 0.74, "asymmetry": 0.8, "isotope": "43Ca", "quadrupole_coupling_size_MHz": 0.731, "highest_NQR_line_MHz": 0.146}, "In": {"Vzz_1e21_V_per_m2": 8.86, "asymmetry": 0.48, "Vzz_axis": "at 88° to its shortest bond (to Ge)", "isotope": "115In", "quadrupole_coupling_size_MHz": 165, "highest_NQR_line_MHz": 27.1}, "Ge1": {"Vzz_1e21_V_per_m2": 4.81, "asymmetry": 0.51, "isotope": "73Ge", "quadrupole_coupling_size_MHz": 22.8, "highest_NQR_line_MHz": 3.72}, "Ge2": {"Vzz_1e21_V_per_m2": -10.3, "asymmetry": 0.39, "isotope": "73Ge", "quadrupole_coupling_size_MHz": 48.7, "highest_NQR_line_MHz": 8.01}}}, "ground_state": {"method": "r²SCAN", "program": "dft", "energy_above_hull_meV_per_atom": 72, "magnetic_order": "none"}, "notes_on_the_results": {"notes": ["By Löwdin's projections, In's p orbital along the axis of Vzz holds 0.60 electrons, and the two across it 0.70 each on average. These counts move charge from anions to cations, so they compare only between sites with like neighbours, and to about 0.03 electron. In our tests an imbalance of under 0.2 electron followed the gradient poorly.", "At Ca1, Ca2, Ge1 and Ge2, a coarser mesh of k-points may change the gradient by up to a quarter, or by 0.04 × 10²¹ V/m² where it is small."]}, "run_times": {"this_property": ["r²SCAN single point with electric field gradients, 2 runs (9 atoms): 23 s (945 k-points) and 29 s (1,920 k-points) on 16 vCPUs (AMD EPYC).", "r²SCAN single point (9 atoms, 432 k-points): 12 s on 16 vCPUs (AMD EPYC).", "Together these used 17 vCPU-minutes."]}}